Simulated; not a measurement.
{"material": "amorphous SiO₂/largely crystalline HfO₂ with an oxide layer of 50% Ti and 50% U", "family": "dipole layers between amorphous silica and largely crystalline hafnia", "design": {"dopant": "U", "codopant": "Ti", "share": 50}, "added_cations_1e14_per_cm2": {"Ti": 3.63, "U": 3.63}, "method": "Learned potentials made this structure. NEP89 quenched the two films, and PET-MAD relaxed them, and then, with every mass set to 25 u, melted the middle of the stack at 5000 K, held it at 3200 K for 4.5 ps, cooled it to 1400 K in 9 ps and then to 100 K, and relaxed it. r²SCAN at 500 eV (PAW, Γ point, dipole correction) then relaxed it for up to 12 steps, towards 0.12 eV/Å. Atoms tagged 0 stayed where the potentials put them, and those tagged 2 moved as one body. The undoped stacks' and crystalline oxides' values were calculated beforehand in the DFT code, with the same PAW files. A threshold shift is the vacuum step of a blank, which is the same stack with a layer of HfO₂, less this stack's.", "check_against_measurements": "This method missed its check: for six elements, differences between mean shifts were 0.32 V off, where 0.25 was allowed and predicting no change gives 0.44. That supports a large change's direction, and not its size. The other quantities are unchecked. Measured with Ti alone, in other stacks: about +0.25 V for 1 nm of its oxide (Maeng et al., Applied Physics Letters 96, 082905, 2010). No measured shift was compared for U.", "limits": "There is no silicon channel, gate metal or fixed charge, and the layer was put at the interface by hand. The potentials have no explicit long-range electrostatics. PET-MAD's energies favour large dipoles more than r²SCAN's do, so it probably exaggerates differences between layers. The slab's free faces can set its gap. The melt's height is fixed by an assumed volume for each oxide, which the added thickness mostly repeats.", "note": "This is one small glass. Its step scatters from glass to glass by 0.6 to 1.2 V, depending on the layer, so only the mean of many is a prediction. A state's shares are as the DFT code divides it among the atoms, and another division would give other shares.", "zero_of_the_shifts": "The blank only adds HfO₂ to HfO₂, which should shift nothing, yet its vacuum step lies 0.26 ± 0.05 V from that of the stack with no layer, for an unknown cause. So the zero of these shifts is unsure by about that much, and those from the blank were mostly more negative than the measured ones. This layer's mean shift is negative from the blank and positive from the stack with no layer, so the calculation doesn't show which way it moves a threshold.", "threshold_shift_of_all_cells_V": {"mean": -0.193, "standard_error": 0.068, "cells": 116, "mean_from_the_stack_with_no_layer": 0.072}, "left_out_of_the_mean_because": "the gap was under 0.2 eV", "r2SCAN": {"vacuum_step_hafnia_less_silica_eV": -2.821, "slab_gap_eV": 0.056, "highest_filled_state_shares": {"O": 0.95, "Si": 0.05, "Hf": 0.0, "U": 0.0, "Ti": 0.0}, "lowest_empty_state_shares": {"O": 0.12, "Si": 0.0, "Hf": 0.0, "U": 0.88, "Ti": 0.0}, "threshold_shift_V": 1.406, "largest_force_left_eV_per_angstrom": 0.114, "dopants": {"Ti": {"effective_coordination_number": 4.18, "oxygen_bond_angstrom": 1.859, "share_of_its_oxygens_on_Si": 0.47, "share_of_its_oxygens_on_Hf": 0.47}, "U": {"effective_coordination_number": 4.7, "oxygen_bond_angstrom": 2.018, "share_of_its_oxygens_on_Si": 0.21, "share_of_its_oxygens_on_Hf": 0.58}}, "Si_O_Si_bridges": 41, "oxygens_on_one_Si": 15, "O_O_bonds": 0}, "structure_from_the_learned_potentials": {"cell_angstrom": [10.5, 10.5, 30.0], "elements": "O O O O O Si Si O Si Si Si O Si Si O O O Si O Si Si O O Si Si Si O O O O O Si O O O O O O O O Si O O O Si O O O O O O O O Si O O O Si Si O Si Si Si O Si O Si O O O O O Hf O O O Hf O Hf O O O O O O O Hf O O O Hf Hf O O O O Hf O O O O O O Hf Hf O Hf O Hf O O Hf O O Hf Hf O O Hf O Hf O Hf O Hf O Hf O O Hf O Hf O O Hf O O O O O O O Hf Hf O O O O O O O O O U O O O U O U O Ti O O O Ti O Ti Ti O O U", "tags": "1010110000001111001011010011000100110011101000010101110010110100101101102112222212121122122122212121111111122221112221122112111222121212212112111111111111111111111111111111", "positions_angstrom": [[0.198, 6.726, 11.15], [6.463, 9.793, 5.429], [9.02, 6.022, 12.794], [7.145, 3.904, 5.81], [2.432, 4.729, 14.447], [0.115, 0.943, 9.275], [5.062, 9.721, 6.267], [4.737, 3.018, 6.353], [2.286, 0.317, 6.347], [1.471, 7.931, 7.616], [6.609, 5.971, 8.702], [3.157, 4.156, 8.083], [7.329, 2.026, 13.586], [8.957, 7.647, 13.292], [2.362, 5.766, 10.112], [0.101, 1.789, 13.818], [5.326, 6.929, 8.328], [5.747, 4.28, 6.545], [8.64, 8.826, 12.263], [3.699, 2.698, 7.543], [1.601, 7.167, 10.498], [7.889, 1.082, 12.408], [3.79, 0.089, 5.711], [3.964, 5.144, 14.028], [8.681, 3.822, 6.378], [6.807, 9.943, 8.696], [1.294, 8.049, 9.192], [6.362, 7.645, 12.43], [4.597, 8.189, 6.157], [6.177, 4.528, 8.095], [0.676, 4.201, 8.722], [3.383, 1.561, 10.039], [8.748, 3.639, 7.998], [8.982, 10.395, 5.49], [0.489, 4.3, 12.329], [6.679, 6.219, 10.292], [1.889, 9.407, 7.058], [8.011, 6.479, 7.981], [9.874, 10.3, 10.23], [7.391, 0.635, 9.592], [2.185, 4.308, 9.379], [4.516, 2.015, 8.762], [4.083, 6.725, 13.905], [9.978, 0.842, 7.706], [9.97, 1.032, 6.09], [5.452, 10.163, 7.806], [8.366, 7.775, 5.667], [1.697, 0.967, 9.487], [2.732, 6.909, 7.363], [4.566, 7.981, 10.617], [0.962, 0.732, 5.482], [1.756, 2.213, 16.361], [4.449, 1.913, 11.319], [3.622, 9.127, 11.317], [9.45, 2.54, 5.731], [2.49, 1.681, 7.22], [7.954, 7.154, 14.522], [7.912, 9.303, 6.008], [6.112, 7.644, 10.84], [6.907, 8.879, 10.054], [9.066, 6.73, 6.722], [10.013, 5.355, 11.642], [4.341, 6.862, 7.018], [4.889, 5.607, 6.113], [4.35, 2.62, 12.718], [9.337, 5.275, 6.04], [9.731, 3.706, 9.266], [3.939, 7.676, 18.774], [0.046, 7.358, 7.052], [2.57, 3.079, 10.343], [9.901, 2.261, 9.918], [7.828, 9.237, 7.642], [9.622, 9.425, 23.031], [7.452, 1.436, 15.136], [4.944, 4.654, 15.248], [0.234, 0.675, 22.752], [6.953, 7.674, 24.122], [5.802, 2.425, 24.561], [4.362, 2.423, 23.042], [2.994, 9.416, 24.504], [5.681, 2.198, 13.601], [0.55, 5.925, 24.567], [9.064, 9.474, 16.096], [5.802, 5.928, 24.561], [7.057, 5.599, 20.05], [9.455, 2.368, 20.91], [6.954, 4.176, 24.127], [2.992, 5.92, 24.515], [3.995, 0.818, 18.73], [0.235, 4.173, 22.755], [9.619, 2.425, 23.034], [7.493, 7.854, 16.466], [2.957, 0.673, 22.556], [5.482, 4.173, 22.745], [2.993, 2.415, 24.52], [7.049, 2.674, 20.232], [9.62, 5.925, 23.03], [4.297, 2.235, 20.844], [0.55, 2.422, 24.571], [8.944, 6.257, 16.586], [0.665, 7.89, 17.008], [6.868, 9.569, 17.559], [4.361, 4.274, 12.719], [2.739, 0.84, 20.391], [10.48, 6.154, 17.921], [9.595, 2.131, 16.966], [8.566, 5.106, 14.813], [5.484, 7.671, 22.736], [4.365, 5.921, 23.041], [2.96, 7.661, 22.556], [8.241, 2.429, 24.499], [8.164, 7.463, 20.453], [9.642, 4.335, 18.801], [4.093, 6.134, 20.788], [1.702, 7.67, 24.141], [1.7, 4.17, 24.147], [8.21, 4.175, 22.542], [6.334, 0.314, 19.898], [2.756, 7.716, 20.432], [8.21, 0.679, 22.542], [6.951, 0.676, 24.125], [9.416, 5.94, 20.966], [0.549, 3.007, 17.977], [8.241, 9.426, 24.492], [5.32, 5.934, 19.13], [1.546, 2.052, 19.433], [8.247, 0.787, 20.44], [2.957, 4.163, 22.563], [0.551, 9.423, 24.568], [4.367, 9.421, 23.033], [6.172, 6.851, 17.561], [1.702, 0.671, 24.143], [6.628, 1.797, 17.696], [0.238, 7.676, 22.747], [8.497, 4.165, 20.419], [5.802, 9.425, 24.555], [8.242, 5.929, 24.494], [9.148, 0.223, 18.757], [8.212, 7.673, 22.54], [3.956, 9.582, 16.864], [9.202, 9.353, 20.861], [5.48, 0.675, 22.74], [8.275, 0.731, 16.868], [0.109, 9.166, 18.949], [4.423, 1.914, 16.082], [10.354, 7.967, 14.09], [6.296, 8.043, 19.991], [2.997, 2.188, 13.537], [7.388, 4.228, 16.328], [9.168, 4.704, 10.423], [1.567, 9.628, 20.293], [6.026, 8.59, 15.222], [1.664, 10.003, 15.093], [5.888, 3.097, 16.2], [10.318, 4.41, 15.081], [1.047, 7.232, 19.485], [2.267, 8.235, 11.516], [2.745, 0.515, 16.591], [4.044, 9.437, 20.753], [5.264, 9.357, 18.823], [4.224, 9.444, 12.819], [0.297, 8.926, 15.559], [7.863, 3.556, 13.717], [9.046, 7.753, 18.697], [1.129, 10.331, 17.659], [5.464, 2.262, 19.424], [1.309, 4.777, 17.533], [8.294, 10.319, 11.079], [5.181, 8.177, 13.725], [5.156, 3.923, 18.527], [3.617, 10.396, 10.359], [1.19, 3.197, 14.073]]}, "structure_after_r2SCAN": {"cell_angstrom": [10.5, 10.5, 30.0], "elements": "O O O O O Si Si O Si Si Si O Si Si O O O Si O Si Si O O Si Si Si O O O O O Si O O O O O O O O Si O O O Si O O O O O O O O Si O O O Si Si O Si Si Si O Si O Si O O O O O Hf O O O Hf O Hf O O O O O O O Hf O O O Hf Hf O O O O Hf O O O O O O Hf Hf O Hf O Hf O O Hf O O Hf Hf O O Hf O Hf O Hf O Hf O Hf O O Hf O Hf O O Hf O O O O O O O Hf Hf O O O O O O O O O U O O O U O U O Ti O O O Ti O Ti Ti O O U", "tags": "1010110000001111001011010011000100110011101000010101110010110100101101102112222212121122122122212121111111122221112221122112111222121212212112111111111111111111111111111111", "positions_angstrom": [[0.161, 6.753, 11.148], [6.463, 9.793, 5.429], [8.901, 6.037, 12.724], [7.145, 3.904, 5.81], [2.293, 4.822, 14.375], [0.099, 0.953, 9.27], [5.062, 9.721, 6.267], [4.737, 3.018, 6.353], [2.286, 0.317, 6.347], [1.471, 7.931, 7.616], [6.609, 5.971, 8.702], [3.157, 4.156, 8.083], [7.217, 2.067, 13.537], [8.82, 7.65, 13.231], [2.33, 5.768, 10.123], [-0.009, 1.839, 13.813], [5.326, 6.929, 8.328], [5.747, 4.28, 6.545], [8.586, 8.872, 12.251], [3.699, 2.698, 7.543], [1.574, 7.173, 10.492], [7.776, 1.11, 12.387], [3.79, 0.089, 5.711], [3.831, 5.186, 13.953], [8.681, 3.822, 6.378], [6.807, 9.943, 8.696], [1.285, 8.062, 9.193], [6.337, 7.67, 12.409], [4.597, 8.189, 6.157], [6.177, 4.528, 8.095], [0.676, 4.201, 8.722], [3.357, 1.556, 10.013], [8.748, 3.639, 7.998], [8.982, 10.395, 5.49], [0.374, 4.324, 12.306], [6.675, 6.232, 10.294], [1.889, 9.407, 7.058], [8.011, 6.479, 7.981], [9.86, 10.308, 10.23], [7.387, 0.653, 9.58], [2.184, 4.315, 9.369], [4.516, 2.015, 8.762], [4.009, 6.758, 13.811], [9.978, 0.842, 7.706], [9.97, 1.032, 6.09], [5.452, 10.163, 7.806], [8.366, 7.775, 5.667], [1.68, 0.99, 9.5], [2.732, 6.909, 7.363], [4.546, 7.982, 10.594], [0.962, 0.732, 5.482], [1.604, 2.236, 16.317], [4.382, 1.88, 11.339], [3.596, 9.13, 11.273], [9.45, 2.54, 5.731], [2.49, 1.681, 7.22], [7.836, 7.165, 14.477], [7.912, 9.303, 6.008], [6.094, 7.658, 10.812], [6.897, 8.902, 10.056], [9.066, 6.73, 6.722], [9.932, 5.396, 11.589], [4.341, 6.862, 7.018], [4.889, 5.607, 6.113], [4.236, 2.631, 12.704], [9.337, 5.275, 6.04], [9.73, 3.709, 9.25], [3.729, 7.727, 18.663], [0.046, 7.358, 7.052], [2.565, 3.09, 10.339], [9.892, 2.273, 9.93], [7.828, 9.237, 7.642], [9.392, 9.442, 22.925], [7.336, 1.474, 15.087], [4.779, 4.685, 15.2], [0.004, 0.692, 22.646], [6.723, 7.692, 24.016], [5.572, 2.442, 24.455], [4.132, 2.44, 22.936], [2.764, 9.434, 24.398], [5.568, 2.266, 13.615], [0.32, 5.943, 24.461], [8.919, 9.487, 16.044], [5.572, 5.946, 24.455], [6.848, 5.616, 19.94], [9.233, 2.386, 20.805], [6.724, 4.193, 24.021], [2.762, 5.937, 24.409], [3.783, 0.804, 18.611], [0.005, 4.19, 22.649], [9.389, 2.442, 22.928], [7.362, 7.865, 16.412], [2.726, 0.691, 22.45], [5.252, 4.19, 22.64], [2.763, 2.433, 24.414], [6.833, 2.69, 20.162], [9.39, 5.942, 22.924], [4.086, 2.237, 20.727], [0.32, 2.44, 24.465], [8.797, 6.26, 16.528], [0.488, 7.938, 16.986], [6.694, 9.571, 17.53], [4.222, 4.282, 12.669], [2.523, 0.846, 20.283], [10.314, 6.164, 17.872], [9.454, 2.119, 16.941], [8.47, 5.121, 14.74], [5.253, 7.688, 22.63], [4.135, 5.938, 22.935], [2.73, 7.678, 22.45], [8.011, 2.446, 24.393], [7.953, 7.48, 20.349], [9.451, 4.351, 18.714], [3.882, 6.158, 20.67], [1.472, 7.688, 24.035], [1.47, 4.187, 24.041], [7.98, 4.192, 22.436], [6.122, 0.332, 19.791], [2.551, 7.737, 20.342], [7.98, 0.696, 22.436], [6.72, 0.693, 24.019], [9.198, 5.96, 20.857], [0.391, 3.044, 17.93], [8.011, 9.443, 24.386], [5.12, 5.952, 19.017], [1.333, 2.115, 19.426], [8.042, 0.804, 20.347], [2.727, 4.18, 22.457], [0.321, 9.44, 24.462], [4.137, 9.439, 22.927], [5.991, 6.879, 17.478], [1.472, 0.688, 24.037], [6.486, 1.819, 17.626], [0.008, 7.693, 22.641], [8.285, 4.186, 20.315], [5.572, 9.442, 24.449], [8.012, 5.946, 24.388], [8.968, 0.225, 18.69], [7.982, 7.69, 22.434], [3.805, 9.613, 16.694], [8.975, 9.366, 20.778], [5.25, 0.692, 22.634], [8.124, 0.751, 16.797], [-0.069, 9.19, 18.862], [4.281, 1.985, 16.07], [10.235, 7.899, 14.048], [6.073, 8.043, 19.876], [2.904, 2.196, 13.564], [7.252, 4.253, 16.248], [9.128, 4.73, 10.367], [1.351, 9.631, 20.256], [5.945, 8.655, 15.181], [1.471, 10.027, 15.044], [5.759, 3.132, 16.11], [10.186, 4.377, 15.096], [0.837, 7.251, 19.428], [2.261, 8.219, 11.518], [2.601, 0.544, 16.458], [3.847, 9.454, 20.645], [5.06, 9.378, 18.723], [4.194, 9.48, 12.775], [0.12, 8.895, 15.483], [7.76, 3.589, 13.649], [8.837, 7.788, 18.601], [1.092, 10.378, 17.688], [5.275, 2.288, 19.321], [1.17, 4.812, 17.517], [8.268, 10.364, 11.05], [5.125, 8.201, 13.67], [4.988, 3.935, 18.411], [3.598, 10.384, 10.308], [1.086, 3.248, 14.014]]}, "run_times": ["melt and quench of 2 cells with the learned potential PET-MAD, 64 runs (172 atoms): 2,239 to 7,518 s each on 4 vCPUs (AMD EPYC, Intel Xeon).", "r²SCAN relaxation, 127 runs (172 atoms): 419 to 7,161 s each on 16 vCPUs (AMD EPYC, Intel Xeon).", "HSE06 single point, 3 runs (172 atoms): 728 to 854 s each on 16 vCPUs (AMD EPYC)."]}